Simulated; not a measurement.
{"formula": "Y2MnCo", "space_group": "Amm2", "property": "altermagnetism and spin splitting", "method": {"name": "r²SCAN", "program": "dft", "known_error": "Its classing of a given order agreed with a second analysis for all 137 antiferromagnets in our tests, so it is as sure as the calculated order and structure."}, "notes": ["These values belong to the calculated collinear order, which may well not be the real one, and another order would have others.", "In the calculated order, spins are parallel out to 4.88 Å, and opposed in all of the Co–Mn pairs at 4.94 Å and in none of the Co–Co pairs at 5.65 Å. The real crystal's pattern can be another.", "The remaining notes are on the crystal's structure and ground state.", "r²SCAN puts the magnetic metals Cr, Fe and Co too low in energy beside many of their compounds, so one that has been made can seem unstable, most of all where that element is among its competing phases.", "r²SCAN can give a metal moments that are too large, or that the real one lacks, and can choose the wrong order."], "values": {"is_altermagnet": false, "largest_spin_moment_within_a_sphere_μB": 3.41}, "structure": {"cell": {"a": 3.726, "b": 4.248, "c": 11.171}, "sites": [["Y", "2a", 0, 0, 0], ["Y", "2b", 0.5, 0, 0.2873], ["Mn", "2a", 0, 0, 0.6933], ["Co", "2b", 0.5, 0, 0.5566]], "relaxed_in": "r²SCAN", "starting_structure": "a calculated one from the Alexandria database"}, "ground_state": {"method": "r²SCAN", "program": "dft", "energy_above_hull_meV_per_atom": 113, "magnetic_order": "antiferromagnetic"}, "notes_on_the_results": {"notes": ["It isn't an altermagnet, since a translation takes one spin's atoms to the other's, which makes the two spins' bands the same at every k-point. None of the orders that were searched is one."]}}